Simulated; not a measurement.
{"material": "CoGa₃ on α-Ga₂O₃(0001)", "family": "contacts to zinc oxide and gallium oxide", "design": {"semiconductor": "alpha-Ga2O3", "face": "(0001)", "contact": "CoGa3"}, "name": "CoGa₃ on α-Ga₂O₃(0001)", "semiconductor": "alpha-Ga2O3", "semiconductor_face": "(0001)", "contact": "CoGa3", "contact_structure": "relaxed from COD 1536084", "contact_space_group": "P4_2/mnm", "spin": "none, so any magnetic order is left out", "terminating_element": null, "segregated_element": null, "method": "Periodic cells of alternating semiconductor and contact, each with two interfaces and its own orientation of the contact, which takes the strain. The learned potential PET-MAD chose each cell's endings and arrangement. Our DFT code then relaxed all but the semiconductor's middle in r²SCAN (PAW, 480 eV). A barrier joins r²SCAN's Fermi level to the bulk's HSE06 band edges through the electrostatic potential in that middle, with spin–orbit coupling in the valence edge. It and the interface energy are means of the cell's two interfaces. The interface energy is against the bulk semiconductor and the strained contact, whose strain energy is the learned potential's, at the chemical potentials given, which are in the middle of any range that is left free, and against the pure element for any added atoms. That with no reservoir has each cell at the potentials that favour it least, of those that the two crystals allow. A relaxation has settled once its forces are under 0.12 eV/Å and the next step promises under 0.03 eV, or once they are under 0.35 eV/Å and two steps have gained under 0.03 eV.", "check_against_measurements": {"summary": "This method failed its comparison with measurements on such contacts. Against published electron barriers of 28 contacts on ZnO and β-Ga₂O₃, it was 0.57 eV off (root mean square), and 0.28 eV too low on average. The difference between two contacts was 0.75 eV off, which is worse than the 0.25 eV of predicting none, as it makes barriers vary with the metal far more than measured ones do. Compounds and interface energies are unchecked. That comparison came before the search was made to favour stoichiometric faces, and a rerun of most of its cases was still worse than predicting none. The calculated gaps of ZnO and β-Ga₂O₃ are only 2.50 and 4.19 eV, against a measured 3.35 (as quoted in Allen's thesis, University of Canterbury, 2008) and 4.88 (as quoted by Mock et al., Physical Review B 96, 245205, 2017), so hole barriers are probably too low. So these values are this method's, and aren't known to be a real contact's.", "properties": {}}, "notes": ["with one cell, the barrier is that of the arrangement found, and another search could give a different one", "every interface is clean and at 0 K; the search lets the outer 3 to 4 Å of each crystal mix, which for a reactive metal can take up most or all of the contact, as that may be only 11 Å thick", "the search is short and can miss the lowest arrangement, and the barriers have no image lowering or band bending", "the k-mesh is shifted to leave out the zone's centre, so states at a band's very edge aren't sampled; a negative barrier means that the Fermi level lies in the band, and its size is rough", "VASP supplied the band edges' small steps from the k-mesh to the true extrema, and the spin–orbit shift", "in choosing the cells, any more or less O than a stoichiometric face has was priced at whichever end of the semiconductor's range of chemical potentials favours it least"], "caution": "Some of these results are doubtful; see the notes after them.", "electron_barrier_eV": 1.02, "hole_barrier_eV": 3.6, "hse06_band_gap_eV": 4.62, "interface_energy_J_per_m2": 1.08, "interface_energy_with_no_reservoir_J_per_m2": 1.13, "values_are": "means over the cells", "cells_without_a_result": 0, "barrier_standard_error_eV": 0.76, "barrier_standard_error_is": "from the difference between a cell's two interfaces", "chemical_potentials_against_the_elements_eV": {"Ga": -0.13, "O": -3.36, "Co": -0.39}, "cells": [{"contact_face": "(111)", "contact_strains_percent": [-1.2, -3.5], "area_angstrom2": 64.5, "formula": "Co15Ga96O81", "electron_barrier_eV": 1.02, "hole_barrier_eV": 3.6, "interface_energy_J_per_m2": 1.08, "rough_electron_barriers_at_the_semiconductors_upper_and_lower_faces_from_the_field_in_its_middle_eV": [1.78, 0.27], "k_mesh": [4, 4, 1], "largest_force_eV_per_angstrom": 0.073, "relaxation_settled": true, "thickest_mixed_layer_angstrom": 0.0, "contact_atoms": 57, "contact_atoms_over_3.6_angstrom_from_the_semiconductors": 36, "structure_from_the_learned_potential": {"lattice_angstrom": [[0.0, 8.633, 0.0], [-7.476, -4.317, 0.0], [-3.61, -3.509, 34.401]], "species": ["Co", "Ga", "Ga", "Ga", "Ga", "Ga", "Ga", "Ga", "Ga", "Co", "Ga", "Ga", "Co", "Co", "Ga", "Ga", "Ga", "Ga", "Ga", "O", "O", "O", "O", "O", "O", "O", "O", "O", "Ga", "Ga", "Ga", "Ga", "Ga", "Ga", "O", "O", "O", "O", "O", "O", "O", "O", "O", "Ga", "Ga", "Ga", "Ga", "Ga", "Ga", "O", "O", "O", "O", "O", "O", "O", "O", "O", "Ga", "Ga", "Ga", "Ga", "Ga", "Ga", "O", "O", "O", "O", "O", "O", "O", "O", "O", "Ga", "Ga", "Ga", "Ga", "Ga", "Ga", "O", "O", "O", "O", "O", "O", "O", "O", "O", "Ga", "Ga", "Ga", "Ga", "Ga", "Ga", "O", "O", "O", "O", "O", "O", "O", "O", "O", "Ga", "Ga", "Ga", "Ga", "Ga", "Ga", "O", "O", "O", "O", "O", "O", "O", "O", "O", "Ga", "Ga", "Ga", "Ga", "Ga", "Ga", "O", "O", "O", "O", "O", "O", "O", "O", "O", "Ga", "Ga", "Ga", "Ga", "Ga", "Ga", "O", "O", "O", "O", "O", "O", "O", "O", "O", "Ga", "Ga", "Ga", "Ga", "Ga", "Ga", "Co", "Ga", "Ga", "Co", "Co", "Ga", "Ga", "Co", "Ga", "Ga", "Ga", "Ga", "Ga", "Ga", "Ga", "Co", "Ga", "Ga", "Ga", "Co", "Co", "Ga", "Co", "Ga", "Ga", "Ga", "Ga", "Ga", "Ga", "Ga", "Ga", "Co", "Ga", "Ga", "Ga", "Co", "Co", "Ga"], "cartesian_positions_angstrom": [[-0.62, -0.153, -14.268], [-2.598, 1.202, -13.886], [-2.55, 7.06, -13.887], [-6.44, 0.041, -13.513], [-5.013, -2.571, -13.132], [-3.096, 4.252, -12.863], [-4.925, 2.422, -12.828], [-0.255, 1.203, -12.208], [-0.245, 7.058, -12.059], [-2.078, -0.174, -12.009], [-4.319, -0.241, -11.771], [-0.849, 4.34, -11.646], [-6.349, -1.421, -11.692], [-6.179, 1.168, -11.386], [-2.421, 1.328, -10.262], [-5.06, -2.783, -10.254], [-5.147, 2.754, -9.97], [-2.284, 7.224, -9.954], [-7.369, -1.411, -9.599], [-3.327, 2.791, -9.388], [-3.35, 5.748, -9.413], [-5.802, 4.364, -9.275], [-5.947, 1.24, -9.144], [-0.904, 4.361, -9.042], [-0.744, 7.106, -8.952], [-0.953, 1.452, -8.92], [-3.192, 0.111, -8.881], [-5.658, -1.664, -8.701], [-2.621, 4.3, -8.309], [-7.42, 4.262, -8.156], [-4.94, 0.032, -8.093], [-0.056, 5.708, -7.81], [-2.432, 1.347, -7.428], [-5.034, -2.784, -7.263], [-4.068, 4.306, -6.929], [-6.688, 2.959, -6.837], [-1.788, 5.589, -6.82], [-4.212, 1.334, -6.762], [-6.522, 0.014, -6.785], [-1.787, 2.989, -6.781], [-6.777, -3.028, -6.708], [-4.165, -1.269, -6.659], [-1.47, -0.047, -6.671], [-0.034, 2.932, -5.901], [-2.427, -1.498, -5.887], [-5.023, 2.861, -5.924], [-4.969, 0.004, -5.261], [-7.491, -4.312, -5.284], [-2.482, 4.304, -5.365], [-3.233, -0.127, -4.478], [-0.765, 1.587, -4.498], [-3.483, 2.883, -4.548], [-5.735, 4.197, -4.542], [-3.262, 5.851, -4.534], [-5.962, -1.447, -4.52], [-0.76, 4.194, -4.519], [-5.744, 1.569, -4.504], [-0.967, 7.175, -4.497], [-2.492, 1.439, -3.657], [-4.984, -2.878, -3.657], [0.0, 5.755, -3.657], [0.0, 2.878, -3.064], [-2.492, -1.439, -3.064], [-4.984, 2.878, -3.064], [-6.72, 0.128, -2.24], [-1.736, 2.75, -2.24], [-6.498, -2.878, -2.24], [-1.736, 0.128, -2.24], [-4.228, -1.567, -2.24], [-1.513, 5.755, -2.24], [-4.228, 4.445, -2.24], [-6.72, 2.75, -2.24], [-4.005, 1.439, -2.24], [-4.984, 0.0, -1.417], [-7.476, -4.316, -1.417], [-2.492, 4.316, -1.417], [-2.492, 1.439, -0.823], [-4.984, 5.755, -0.823], [-7.476, 1.439, -0.823], [-0.757, 1.311, 0.0], [-5.741, -1.311, 0.0], [-0.979, 4.316, 0.0], [-3.249, 5.627, 0.0], [-0.757, 7.322, 0.0], [-3.471, 0.0, 0.0], [-5.741, 1.311, 0.0], [-3.249, 3.006, 0.0], [-5.963, 4.316, 0.0], [0.0, 2.878, 0.823], [-2.492, -1.439, 0.823], [-4.984, 2.878, 0.823], [-4.984, 0.0, 1.417], [-7.476, -4.316, 1.417], [-2.492, 4.316, 1.417], [-4.228, 1.567, 2.24], [-6.72, -0.128, 2.24], [-4.005, -1.439, 2.24], [-6.72, -2.75, 2.24], [-1.736, -0.128, 2.24], [-6.498, 2.878, 2.24], [-1.736, 5.884, 2.24], [-4.228, 4.188, 2.24], [-1.513, 2.878, 2.24], [-2.492, 1.439, 3.064], [-4.984, -2.878, 3.064], [0.0, 5.755, 3.064], [0.0, 2.878, 3.657], [-2.492, -1.439, 3.657], [-4.984, 2.878, 3.657], [-5.738, -1.576, 4.478], [-3.248, 0.122, 4.519], [-5.952, 1.433, 4.491], [-0.757, 7.06, 4.48], [-5.738, 4.441, 4.494], [-0.986, 1.438, 4.493], [-3.244, 2.753, 4.49], [-0.75, 4.443, 4.505], [-3.472, 5.764, 4.504], [-4.994, -0.012, 5.291], [-7.476, -4.326, 5.288], [-2.494, 4.321, 5.295], [-2.475, 1.488, 5.905], [-5.025, -2.913, 5.9], [0.049, 5.732, 5.909], [-4.267, -1.318, 6.741], [-6.739, -2.942, 6.733], [-1.497, -0.009, 6.717], [-1.702, 5.661, 6.724], [-6.716, 2.991, 6.714], [-6.471, -0.02, 6.769], [-3.96, 4.328, 6.751], [-4.183, 1.36, 6.773], [-1.702, 3.014, 6.787], [-2.527, -1.423, 7.349], [-4.983, 2.885, 7.678], [-7.464, -1.434, 7.764], [-0.01, 8.604, 8.098], [-2.392, 4.36, 8.099], [-4.928, 0.049, 8.114], [-5.748, 4.243, 8.751], [-3.13, -0.053, 8.914], [-3.178, 5.952, 8.962], [-0.709, 1.479, 9.005], [-5.833, -1.311, 9.16], [-0.74, 4.238, 9.001], [-5.604, 1.53, 9.013], [-0.743, 7.125, 9.162], [-3.359, 3.077, 9.17], [-4.978, -2.961, 9.546], [-2.393, 1.537, 9.796], [-7.238, 1.267, 9.838], [-2.342, 7.267, 10.124], [-3.828, 3.57, 11.068], [-6.314, -1.271, 11.21], [-5.562, 5.101, 11.696], [-0.441, 0.893, 11.769], [-6.391, 2.977, 11.912], [-2.569, 1.961, 12.202], [-2.4, -0.467, 12.176], [-4.491, 0.66, 12.174], [-3.881, 6.486, 12.33], [-6.79, 0.75, 12.44], [-1.168, 3.67, 12.746], [-1.237, 6.393, 13.003], [-5.557, 5.153, 13.938], [-3.75, 2.928, 13.923], [-2.125, 0.614, 14.186], [-6.143, -0.671, 14.583], [-6.23, 1.99, 14.648], [-0.709, 4.991, 14.941], [-3.037, 5.149, 15.412], [-1.226, 7.156, 15.671], [-1.181, 2.821, 15.599], [-5.043, -2.304, 15.896], [-4.971, 3.65, 15.781], [-6.939, -3.665, 16.152], [-1.717, 0.682, 16.462], [-3.693, -0.64, 16.64], [-3.633, 2.044, 16.726], [-0.456, 4.951, 17.339], [-6.179, 2.758, 17.565], [-6.213, -1.48, 17.675], [-4.465, 4.993, 17.796], [-1.239, -0.687, 18.424], [-1.228, 2.017, 18.474], [-3.182, 0.684, 18.676], [-5.442, 0.644, 19.192], [-3.729, 2.831, 19.438], [-3.66, -1.45, 19.547], [-7.418, 1.961, 19.353], [-7.425, -0.647, 19.468], [-1.971, 4.941, 19.525]]}, "structure_relaxed_in_r2scan": {"lattice_angstrom": [[0.0, 8.633, 0.0], [-7.476, -4.317, 0.0], [-3.782, -3.465, 34.451]], "species": ["Co", "Ga", "Ga", "Ga", "Ga", "Ga", "Ga", "Ga", "Ga", "Co", "Ga", "Ga", "Co", "Co", "Ga", "Ga", "Ga", "Ga", "Ga", "O", "O", "O", "O", "O", "O", "O", "O", "O", "Ga", "Ga", "Ga", "Ga", "Ga", "Ga", "O", "O", "O", "O", "O", "O", "O", "O", "O", "Ga", "Ga", "Ga", "Ga", "Ga", "Ga", "O", "O", "O", "O", "O", "O", "O", "O", "O", "Ga", "Ga", "Ga", "Ga", "Ga", "Ga", "O", "O", "O", "O", "O", "O", "O", "O", "O", "Ga", "Ga", "Ga", "Ga", "Ga", "Ga", "O", "O", "O", "O", "O", "O", "O", "O", "O", "Ga", "Ga", "Ga", "Ga", "Ga", "Ga", "O", "O", "O", "O", "O", "O", "O", "O", "O", "Ga", "Ga", "Ga", "Ga", "Ga", "Ga", "O", "O", "O", "O", "O", "O", "O", "O", "O", "Ga", "Ga", "Ga", "Ga", "Ga", "Ga", "O", "O", "O", "O", "O", "O", "O", "O", "O", "Ga", "Ga", "Ga", "Ga", "Ga", "Ga", "O", "O", "O", "O", "O", "O", "O", "O", "O", "Ga", "Ga", "Ga", "Ga", "Ga", "Ga", "Co", "Ga", "Ga", "Co", "Co", "Ga", "Ga", "Co", "Ga", "Ga", "Ga", "Ga", "Ga", "Ga", "Ga", "Co", "Ga", "Ga", "Ga", "Co", "Co", "Ga", "Co", "Ga", "Ga", "Ga", "Ga", "Ga", "Ga", "Ga", "Ga", "Co", "Ga", "Ga", "Ga", "Co", "Co", "Ga"], "cartesian_positions_angstrom": [[-0.608, -0.187, -14.259], [-2.602, 1.145, -13.913], [-2.578, 7.077, -13.926], [-6.244, -0.04, -13.591], [-4.953, -2.67, -13.08], [-3.046, 4.219, -12.906], [-4.852, 2.428, -12.815], [-0.286, 1.168, -12.195], [-0.315, 7.012, -12.053], [-2.119, -0.193, -12.016], [-4.339, -0.258, -11.669], [-0.791, 4.286, -11.9], [-6.354, -1.46, -11.732], [-6.187, 1.156, -11.488], [-2.415, 1.317, -10.281], [-5.082, -2.76, -10.256], [-5.181, 2.7, -9.97], [-2.272, 7.207, -9.96], [-7.386, -1.358, -9.643], [-3.335, 2.775, -9.352], [-3.377, 5.754, -9.354], [-5.8, 4.358, -9.267], [-5.961, 1.275, -9.018], [-0.893, 4.359, -8.948], [-0.764, 7.114, -8.902], [-0.951, 1.465, -8.914], [-3.2, 0.121, -8.866], [-5.677, -1.644, -8.708], [-2.633, 4.286, -8.315], [-7.418, 4.275, -8.158], [-4.936, 0.032, -8.069], [-0.056, 5.71, -7.776], [-2.439, 1.355, -7.452], [-5.027, -2.791, -7.309], [-4.061, 4.308, -6.905], [-6.705, 2.983, -6.783], [-1.782, 5.596, -6.773], [-4.205, 1.33, -6.719], [-6.509, 0.013, -6.721], [-1.797, 2.978, -6.737], [-6.764, -3.024, -6.702], [-4.176, -1.284, -6.644], [-1.48, -0.027, -6.653], [-0.037, 2.92, -5.901], [-2.434, -1.485, -5.885], [-5.017, 2.865, -5.919], [-4.984, 0.003, -5.26], [-7.486, -4.319, -5.297], [-2.475, 4.313, -5.363], [-3.246, -0.129, -4.456], [-0.758, 1.581, -4.48], [-3.482, 2.895, -4.521], [-5.735, 4.196, -4.519], [-3.259, 5.856, -4.508], [-5.966, -1.447, -4.489], [-0.761, 4.188, -4.492], [-5.741, 1.574, -4.478], [-0.972, 7.181, -4.476], [-2.492, 1.439, -3.657], [-4.984, -2.878, -3.657], [0.0, 5.755, -3.657], [0.0, 2.878, -3.064], [-2.492, -1.439, -3.064], [-4.984, 2.878, -3.064], [-6.72, 0.128, -2.24], [-1.736, 2.75, -2.24], [-6.498, -2.878, -2.24], [-1.736, 0.128, -2.24], [-4.228, -1.567, -2.24], [-1.513, 5.755, -2.24], [-4.228, 4.445, -2.24], [-6.72, 2.75, -2.24], [-4.005, 1.439, -2.24], [-4.984, 0.0, -1.417], [-7.476, -4.316, -1.417], [-2.492, 4.316, -1.417], [-2.492, 1.439, -0.823], [-4.984, 5.755, -0.823], [-7.476, 1.439, -0.823], [-0.757, 1.311, 0.0], [-5.741, -1.311, 0.0], [-0.979, 4.316, 0.0], [-3.249, 5.627, 0.0], [-0.757, 7.322, 0.0], [-3.471, 0.0, 0.0], [-5.741, 1.311, 0.0], [-3.249, 3.006, 0.0], [-5.963, 4.316, 0.0], [0.0, 2.878, 0.823], [-2.492, -1.439, 0.823], [-4.984, 2.878, 0.823], [-4.984, 0.0, 1.417], [-7.476, -4.316, 1.417], [-2.492, 4.316, 1.417], [-4.228, 1.567, 2.24], [-6.72, -0.128, 2.24], [-4.005, -1.439, 2.24], [-6.72, -2.75, 2.24], [-1.736, -0.128, 2.24], [-6.498, 2.878, 2.24], [-1.736, 5.884, 2.24], [-4.228, 4.188, 2.24], [-1.513, 2.878, 2.24], [-2.492, 1.439, 3.064], [-4.984, -2.878, 3.064], [0.0, 5.755, 3.064], [0.0, 2.878, 3.657], [-2.492, -1.439, 3.657], [-4.984, 2.878, 3.657], [-5.739, -1.576, 4.454], [-3.25, 0.13, 4.488], [-5.955, 1.434, 4.468], [-0.752, 7.064, 4.461], [-5.736, 4.442, 4.474], [-0.99, 1.437, 4.473], [-3.244, 2.753, 4.474], [-0.753, 4.445, 4.478], [-3.474, 5.757, 4.474], [-4.996, -0.012, 5.283], [-7.471, -4.321, 5.294], [-2.494, 4.319, 5.296], [-2.473, 1.485, 5.913], [-5.022, -2.912, 5.904], [0.044, 5.734, 5.908], [-4.243, -1.31, 6.681], [-6.754, -2.96, 6.685], [-1.509, -0.023, 6.693], [-1.715, 5.657, 6.695], [-6.712, 2.988, 6.696], [-6.474, -0.02, 6.718], [-3.965, 4.323, 6.726], [-4.189, 1.357, 6.752], [-1.698, 3.021, 6.758], [-2.529, -1.433, 7.381], [-4.984, 2.886, 7.691], [-7.45, -1.443, 7.77], [-0.017, 8.594, 8.086], [-2.403, 4.362, 8.088], [-4.934, 0.034, 8.088], [-5.766, 4.246, 8.745], [-3.143, -0.061, 8.907], [-3.203, 5.948, 8.944], [-0.742, 1.468, 8.962], [-5.859, -1.349, 9.002], [-0.755, 4.24, 8.983], [-5.617, 1.511, 8.993], [-0.776, 7.104, 9.111], [-3.384, 3.062, 9.116], [-5.042, -2.932, 9.57], [-2.409, 1.541, 9.8], [-7.246, 1.251, 9.834], [-2.359, 7.267, 10.123], [-3.9, 3.545, 11.031], [-6.405, -1.333, 11.507], [-5.565, 5.088, 11.742], [-0.485, 0.871, 11.758], [-6.466, 2.997, 11.869], [-2.595, 1.991, 12.19], [-2.404, -0.494, 12.185], [-4.498, 0.646, 12.227], [-3.929, 6.534, 12.302], [-6.806, 0.774, 12.528], [-1.225, 3.698, 12.754], [-1.266, 6.39, 13.015], [-5.548, 5.22, 13.975], [-3.878, 2.998, 13.844], [-2.2, 0.677, 14.16], [-6.252, -0.666, 14.612], [-6.343, 2.026, 14.641], [-0.818, 5.001, 14.977], [-3.144, 5.146, 15.514], [-1.406, 7.205, 15.594], [-1.328, 2.833, 15.576], [-5.164, -2.28, 15.959], [-5.102, 3.655, 15.788], [-7.045, -3.643, 16.21], [-1.839, 0.719, 16.481], [-3.802, -0.62, 16.67], [-3.726, 2.118, 16.781], [-0.622, 4.965, 17.371], [-6.298, 2.739, 17.585], [-6.302, -1.446, 17.743], [-4.598, 4.979, 17.843], [-1.378, -0.666, 18.41], [-1.393, 2.092, 18.467], [-3.331, 0.703, 18.695], [-5.587, 0.685, 19.267], [-3.859, 2.83, 19.556], [-3.775, -1.428, 19.644], [-7.596, 1.996, 19.364], [-7.554, -0.635, 19.503], [-2.123, 4.955, 19.57]]}}], "notes_on_the_results": {"notes": ["at electron barriers under 0.27 eV the Fermi level is inside r²SCAN's own conduction band, whose electrons may hold the barrier up"]}, "run_times": ["structure search with the learned potential PET-MAD (192 atoms): 1,207 s on 16 vCPUs (AMD EPYC).", "r²SCAN relaxation in our DFT code (192 atoms): 792 s on 16 vCPUs (AMD EPYC).", "r²SCAN single point in our DFT code (192 atoms): 1,583 s on 16 vCPUs (AMD EPYC)."]}